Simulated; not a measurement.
{"fragment": "Mo((CH3)3CN)2(CH3NCH2)(N(CH3)2)", "formula": "MoC12H29N4", "covered_by": "CN*, 8 in the cell, or 4.6 a nm²", "face": "Mo(110)", "about": "Part of a network of reactions for the thermal atomic layer deposition of Mo on itself. The slab was cut from the crystal at rev-vdW-DF2's lattice (a = 3.149 Å), and is 6.7 Å thick, with its lowest 50% of atoms held. In rev-vdW-DF2's tests of this slab with Cl, CO and an adatom, a finer k-mesh than the energies' moved an energy of adsorption by up to 0.03 eV (1.5%), a wider cell (where the site was the same) by 0.02 eV (0.8%), and more held layers by 0.02 eV (0.9%), where the percentages are of those energies' mean size. ", "method": "Plane-wave PAW DFT in our DFT code. rev-vdW-DF2 made the structures and vibrations, from starts that learned potentials proposed, and r²SCAN+rVV10, optB88-vdW and RPBE are single points on those structures. optB88-vdW is close kin to rev-vdW-DF2, so their agreement shows little. RPBE has no dispersion, so it binds large fragments too weakly, to the slab and to each other. A star marks what is adsorbed. Energies are electronic, with no zero-point energy unless they say so. PET-MAD ran with D3 dispersion. The slab is Mo100, with its lowest 50 atoms held, in a cell of 1.75 nm² by 25 Å, with a dipole correction. Its k-mesh is 2×2 shifted for structures and 3×3 for energies, which are extrapolated from a Gaussian smearing of 0.2 eV. Each energy had a search for lower electronic states. rev-vdW-DF2's also tested for a magnet, and the other methods have spin only where it found one. In a bond or a structure the slab's atoms are marked (s) and the layer's (l), and z is from the slab's highest atom under the layer alone. Atoms count as bonded within 1.22 times the sum of their covalent radii plus 0.1 Å, and hollows of different stacking aren't told apart. Wavenumbers are with the slab held still, so by the reduced mass the stretch of a bond to one of its atoms is too low, by up to about half where that atom is much the lighter. The layer is held still too, so the stretch of a heavy atom's bond to one of its light atoms can be several times too low. The layer's copies are spectators, and whatever the equation names is added to them. Every structure has that same count, which stay whole on the slab but are arranged anew, and its energy is taken against the layer alone, as its own search arranged it, which needn't be the lowest way. What is added can squeeze the spectators into the rest of a small cell, which can cost more than on a wide face at this coverage. Only a metal atom that is added, bare or in a complex, may bond to spectators, and not if one of its ligands is their like. Any other bond to one counts as another species, and so as another step. Whether such a layer would form, or last at a process's temperature, isn't tested here.", "the_layer_alone_in_rev-vdW-DF2": {"copies_by_their_bonds": {"C to 3 Mo; N to 3 Mo": 8}}, "known_errors": ["Against 9 binding energies of H, O and small molecules on Ru, Rh and Ir, derived from measurements, the mean absolute error was 0.33 eV (29% of the mean size) in rev-vdW-DF2, 0.49 (43%) in r²SCAN+rVV10, 0.33 (29%) in optB88-vdW and 0.29 (25%) in RPBE. In rev-vdW-DF2, all of them were too strong. RPBE's error is mostly that of NH₃ and two alkanes, which it binds too weakly or not at all. In rev-vdW-DF2, 7 differences between them of over 0.2 eV (0.61 on average) were 25% off, and 100% had the right sign. So rev-vdW-DF2 missed our pass mark (0.2 eV and 25%, with differences under 50% off and 85% right in sign). Trends between faces are barely tested. No measured case had a halogen, a precursor or a large ligand, or was on Mo or a compound.", "In all 26 whole reactions that were checked against tabulated enthalpies (of metal halides, carbonyls and RuO₄), all four methods put the way from the gaseous precursor to the film too far uphill, by a mean 1.6 to 1.9 eV a molecule (47% to 57% of the mean size). Their spread doesn't show this error, and how it's shared among the steps is unknown.", "That check is of clean faces. Among spectators only two values were checked, water's binding among O on Ru and CO's barrier to burning among O on Rh (with 0.44 of a layer, against the measured 0.5), and the mean absolute error was 0.18 eV (20% of the mean size) in rev-vdW-DF2, 0.33 (37%) in r²SCAN+rVV10, 0.18 (21%) in optB88-vdW and 0.27 (30%) in RPBE. These are too few for a pass.", "A lower arrangement may exist. A fragment that is no step's reactant has seldom had such a start.", "Of 161 random states and tops on covered faces, a search twice as long from another seed found one lower by over 0.1 eV for 29 (18%), by 1.12 eV at most, and only a higher one for 25. It found one for 1 of the 2 that had none.", "In 14 random cases with no spin in the narrower cells, VASP's r²SCAN+rVV10 gave the saddles' heights over their two ends within 0.008 eV of this program's on average (1.0% of their mean size), and 0.04 eV at worst."], "search": "The learned potential PET-MAD relaxed 73 starts, and then 32 changes to the lowest. Some were set aside, as it broke up (16 starts); it bonded to a spectator (8 starts); two spectators came within bonding distance (1 start). Another learned potential relaxed the lowest again. DFT relaxed 4 of the proposed structures.", "reaction": "Mo(solid) + 12 CH4(g) + 4 NH3(g) → Mo((CH3)3CN)2(CH3NCH2)(N(CH3)2)* + 15.5 H2(g)", "its_energy_eV": {"covered": {"rev-vdW-DF2": 8.32, "r²SCAN+rVV10": 9.43, "optB88-vdW": 7.75, "RPBE": 15.16, "range": "7.41 eV, 73% of their mean size (1.68 eV without RPBE)", "signs": "agree"}, "clean": {"rev-vdW-DF2": 5.64, "r²SCAN+rVV10": 6.57, "optB88-vdW": 5.25, "RPBE": 12.01}}, "rise_from_the_clean_face_eV": {"rev-vdW-DF2": 2.67, "r²SCAN+rVV10": 2.86, "optB88-vdW": 2.5, "RPBE": 3.14, "range": "0.64 eV, 23% of their mean size (0.36 eV without RPBE)", "signs": "agree"}, "in_rev-vdW-DF2": {"bonded": "Mo to 4 Mo; C to 3 Mo; N to 1 Mo (×3)", "bonded_on_the_clean_face": "Mo to 4 Mo; C to 3 Mo; H to 1 Mo; N to 1 Mo (×3)", "bonds_to_the_slab_Å": {"Mo1–Mo(s)": [2.62, 2.81, 2.87, 3.13], "C2–Mo(s)": [2.4, 2.42, 2.45], "N5–Mo(s)": [2.11], "N23–Mo(s)": [1.98], "N37–Mo(s)": [1.96]}, "own_bonds_Å": {"Mo1–N5": 2.34, "C2–N5": 1.44, "N5–C6": 1.47, "C10–C14": 1.54, "C14–C15": 1.53, "C14–C19": 1.53, "Mo1–N23": 1.99, "C14–N23": 1.5, "C24–C28": 1.53, "C28–C29": 1.54, "C28–C33": 1.53, "Mo1–N37": 2.04, "C28–N37": 1.5, "Mo1–N42": 2.01, "C38–N42": 1.45, "N42–C43": 1.46}, "bader_charge_e": -1.22, "bader_charges_e": {"Mo1": 1.35, "C2": -0.09, "N5": -1.07, "C6": 0.31, "C10": 0.01, "C14": 0.33, "C15": 0.02, "C19": 0.01, "N23": -1.1, "C24": 0.02, "C28": 0.33, "C29": 0.02, "C33": 0.02, "N37": -1.09, "C38": 0.31, "N42": -1.06, "C43": 0.33}, "work_function_eV": {"the_layer_alone": 5.16, "with_it": 4.24}, "wavenumbers_cm-1": "74 84 87 102 119 119 126 135 143 155 159 175 180 194 201 204 209 219 231 236 242 250 255 255 265 276 283 292 300 303 315 326 336 349 366 387 394 399 414 467 484 491 506 513 524 530 534 588 620 779 781 858 888 889 893 896 902 906 925 928 934 993 999 1003 1005 1021 1040 1052 1076 1094 1097 1126 1132 1137 1165 1176 1186 1188 1196 1203 1216 1313 1328 1332 1335 1336 1362 1366 1379 1384 1403 1407 1409 1410 1412 1418 1421 1424 1427 1427 1432 1435 1438 1442 1446 1449 1453 1460 1475 2629 2852 2867 2883 2891 2904 2928 2930 2931 2934 2942 2953 2958 2960 2987 2992 2996 3015 3022 3026 3031 3033 3035 3046 3053 3060 3063 3070 3087", "to_the_nearest_spectators_Å": ["H4–N(l) 2.37", "H40–C(l) 2.38", "H21–N(l) 2.40"], "structure_Å": "Mo1 0.00 0.00 2.05; C2 1.64 -2.72 1.58; H3 0.58 -3.04 1.83; H4 2.32 -3.43 2.08; N5 1.90 -1.36 1.98; C6 3.11 -1.25 2.80; H7 3.44 -0.21 2.82; H8 2.91 -1.60 3.83; H9 3.93 -1.87 2.39; C10 1.69 1.40 4.46; H11 0.66 1.04 4.58; H12 2.38 0.54 4.51; H13 1.91 2.05 5.32; C14 1.88 2.20 3.16; C15 1.10 3.52 3.25; H16 1.39 4.19 2.43; H17 0.02 3.34 3.19; H18 1.33 4.03 4.20; C19 3.37 2.52 3.05; H20 3.65 3.28 3.81; H21 3.61 2.95 2.07; H22 4.01 1.64 3.19; N23 1.37 1.44 1.97; C24 -3.71 0.73 3.34; H25 -3.41 -0.30 3.59; H26 -4.24 0.71 2.38; H27 -4.41 1.09 4.11; C28 -2.48 1.66 3.30; C29 -1.78 1.52 4.67; H30 -0.96 2.24 4.77; H31 -1.41 0.50 4.82; H32 -2.51 1.74 5.46; C33 -2.92 3.12 3.16; H34 -3.41 3.29 2.19; H35 -3.64 3.38 3.94; H36 -2.06 3.80 3.24; N37 -1.59 1.27 2.16; C38 -1.83 -2.29 3.23; H39 -1.53 -3.35 3.08; H40 -2.49 -2.00 2.41; H41 -2.40 -2.25 4.18; N42 -0.66 -1.43 3.30; C43 0.14 -1.82 4.45; H44 0.49 -2.87 4.36; H45 -0.46 -1.75 5.38; H46 1.02 -1.18 4.58; Mo(s) -0.67 -1.01 -0.26; Mo(s) -1.56 1.43 0.20; Mo(s) 2.01 -1.07 -0.11; Mo(s) 1.27 1.55 0.00; Mo(s) 0.27 -3.55 -0.27; Mo(s) 2.97 -3.59 -0.25; N(l) 4.28 -4.44 1.20; C(l) -4.53 -1.72 1.23; N(l) 4.46 5.04 1.24"}, "run_times": ["a search for a fragment's layers with the learned potential PET-MAD (132 atoms): 2,774 s on 16 vCPUs (Intel Xeon).", "anneals by molecular dynamics, and relaxations with a learned potential, and not DFT (116 atoms): 128 s on one shared H100.", "relaxations with a learned potential, and not DFT, 2 runs (116 to 162 atoms): 1 to 2 s each on one shared H100.", "rev-vdW-DF2 relaxation of a slab in our DFT code, 9 runs (116 to 162 atoms): 127 to 1,575 s each on 16 vCPUs (AMD EPYC, Intel Xeon).", "rev-vdW-DF2 single point on a slab in our DFT code, with a search for lower electronic states, 2 runs (116 atoms): 70 to 878 s each on 16 vCPUs (AMD EPYC, Intel Xeon).", "a search for a fragment's poses with the learned potential PET-MAD (146 atoms): 583 s on 16 vCPUs (AMD EPYC).", "a search for a fragment's poses among spectators with the learned potential PET-MAD (162 atoms): 894 s on 16 vCPUs (Intel Xeon).", "a run of our DFT code that needed more memory, 2 runs (116 to 162 atoms): 322 to 1,754 s each on 16 vCPUs (AMD EPYC, Intel Xeon).", "rev-vdW-DF2 single point on a slab in our DFT code, with a search for lower electronic states, 2 runs (116 to 162 atoms): 576 to 780 s each on 32 vCPUs (Intel Xeon).", "r²SCAN+rVV10 single point on a slab in our DFT code, with a search for lower electronic states, 2 runs (116 to 162 atoms): 251 to 405 s each on 16 vCPUs (AMD EPYC).", "optB88-vdW single point on a slab in our DFT code, with a search for lower electronic states, 2 runs (116 to 162 atoms): 200 to 219 s each on 16 vCPUs (Intel Xeon).", "RPBE single point on a slab in our DFT code, with a search for lower electronic states, 2 runs (116 to 162 atoms): 102 to 186 s each on 16 vCPUs (AMD EPYC, Intel Xeon).", "rev-vdW-DF2 force constants of an adsorbate by finite differences in our DFT code, 8 runs (162 atoms): 1,344 to 5,236 s each on 16 vCPUs (AMD EPYC, Intel Xeon)."]}